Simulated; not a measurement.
{"formula": "FeRh4Ge2", "space_group": "R-3m", "property": "magnetocrystalline anisotropy and orbital moments", "method": {"name": "r²SCAN with spin–orbit coupling, in the projected form, by second variation, summed by tetrahedra", "program": "dft", "known_error": "On 20 ferromagnetic metals in our tests, given their measured structures and orders, it had the measured easy direction for 16 and the anisotropy constant within a factor of two for 10, but another order can reverse its sign. r²SCAN has no unique form for spins that can tilt. On 60 random magnets with small cells, in the DFT code but with smearing, older PAW data and coarser k-meshes, the spin–orbit part in its multicollinear form, which we trust less, differed from the projected form's by a median of 21%, and had the other sign for 6. In the projected form, second variation came within 10% of self-consistent runs for 56 of the 58 of those that had both."}, "notes": ["The anisotropy is for 0 K, and includes the dipolar energy. We haven't tested the orbital moments against measurements.", "An element's sites are numbered as they come in the structure.", "The remaining notes are on the crystal's structure and ground state.", "r²SCAN can give a metal moments that are too large, or that the real one lacks, and can choose the wrong order."], "caution": "Some of these results are doubtful; see the notes after them.", "values": {"anisotropy_constant_MJ_per_m3": -0.032, "anisotropy_energy_meV_per_magnetic_atom": -0.02, "easy_plane_at_right_angles_to": "c", "direction_is_clear_of_the_k_point_error": false, "spin_magnetisation_T": 0.5, "orbital_moments_μB": {"spins along c": {"Fe": 0.058, "Rh1": 0.007, "Rh2": 0.016}, "spins along a": {"Fe": 0.051, "Rh1": 0.007, "Rh2": 0.019}}}, "structure": {"cell": {"a": 4.143, "c": 20.378}, "sites": [["Fe", "3a", 0, 0, 0], ["Rh", "6c", 0, 0, 0.1241], ["Rh", "6c", 0, 0, 0.3739], ["Ge", "6c", 0, 0, 0.2451]], "relaxed_in": "r²SCAN", "starting_structure": "a calculated one from the Alexandria database"}, "ground_state": {"method": "r²SCAN", "program": "dft", "energy_above_hull_meV_per_atom": 0, "magnetic_order": "ferromagnetic"}, "notes_on_the_results": {"notes": ["Spin–orbit coupling is added to the collinear state by second variation. In r²SCAN the spin moments within atomic spheres are Fe 3.33, Rh1 0.18, Rh2 0.41 μB. The magnetic atoms are taken to be those of Fe.", "The spins come out lying in the plane at right angles to c. Along c they cost 0.0202 meV per magnetic atom more, so K = −0.0321 MJ/m³, to within about 0.0385 from the k-points and how they are summed. K is too near its error, so which direction is easier isn't settled.", "In meV per magnetic atom, the energy along a less that along c is made of +0.032 from spin–orbit coupling in second variation with smearing, −0.003 from removing the smearing and −0.049 from the dipolar fields between the atoms (without a sample's shape). Half the change in each element's spin–orbit energy is Fe +0.042, Rh −0.036, Ge +0.012. That splits what two elements cause together equally between them, and would add up to the first part if second order were exact. Here the shares add up to +0.018, which is far from it, so they are at best a rough guide to which element causes the anisotropy.", "Orbital moments are means over a site's atoms, projected on orthogonalised (Löwdin) atomic orbitals, in second variation, and positive where parallel to the atom's spin.", "The anisotropy field 2|K|/M would be 0.161 T, but no field, magnetic hardness or energy product is given as a value, since K's sign isn't settled.", "The dipolar part is summed over the spin density of the run without spin–orbit coupling. It leaves out each atom's field on itself, taking an atom to be all the points that lie nearest to it.", "In its projected form, r²SCAN sees the spin density only along the direction that is being tested, so a tilt of the spins away from that direction has no exchange field.", "The finest k-mesh has 3,136 points. The directions' energies are summed on it by tetrahedra, which have no smearing but converge more slowly with the k-mesh. The density, the spin and orbital moments and the elements' shares have a Gaussian smearing of 0.1 eV. The PAW data and the cutoff, of 561 eV, are the defaults of the DFT code."]}, "run_times": {"this_property": ["r²SCAN single point (7 atoms, 392 k-points, spin-polarised): 37 s on 4 vCPUs (Intel Xeon).", "NumPy and SciPy, dipolar sum over the spin density: 7 s on 4 vCPUs (Intel Xeon).", "r²SCAN single point with force-theorem magnetic anisotropy, continued from the converged state, 2 runs (7 atoms, 392 k-points, spin-polarised): 92 s and 4.9 min (3,136-point k-mesh for the non-self-consistent bands) on 4 vCPUs (Intel Xeon).", "Together these used 29 vCPU-minutes."]}}